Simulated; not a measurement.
{"material": "amorphous Ge₁₅Se₅₀Te₃₅", "nominal_atomic_percent": {"Ge": 15.0, "Se": 50.0, "Te": 35.0}, "how_its_cells_were_made": "A learned potential (a NEP) cooled 6 melts of about 100 atoms (starting temperature 1200 K) at 0.7 K/ps, under 0.3 GPa, and another, PET-MAD, annealed them. VASP, in r²SCAN+rVV10 without spin, then relaxed each glass's atoms and volume at 0 K. The melts were cooled under a load, which was chosen to bring six trial glasses near their measured densities. So fast a quench leaves more disorder than a real glass has, and the composition may really crystallise or unmix.", "cell": "Number 5 of 6. One cell's values scatter about the glass's.", "atoms_in_the_cell": {"Ge": 15, "Se": 50, "Te": 35}, "structure": {"method": "A learned potential's quench, last relaxed in r²SCAN+rVV10 by our DFT code.", "cubic_cell_side_angstrom": 14.893, "positions_angstrom": {"Ge": [[11.79, 3.36, 12.98], [10.17, 4.01, 0.69], [10.48, 11.77, 13.59], [13.27, 9.11, 13.74], [11.21, 9.9, 1.74], [8.87, 11.82, 10.2], [12.09, 1.49, 4.82], [2.85, 2.34, 10.83], [7.1, 0.49, 6.56], [13.16, 4.18, 5.8], [7.03, 2.1, 14.76], [5.36, 2.3, 8.44], [8.32, 14.53, 12.53], [1.1, 14.71, 11.32], [9.26, 6.91, 2.59]], "Se": [[14.52, 3.93, 7.73], [12.77, 11.35, 13.18], [13.67, 14.36, 11.14], [7.21, 14.87, 0.91], [10.17, 8.89, 3.63], [11.85, 14.12, 2.21], [14.32, 14.6, 14.48], [11.58, 2.18, 0.17], [6.99, 0.68, 4.16], [8.81, 5.45, 9.35], [3.68, 3.7, 7.56], [4.88, 11.83, 1.28], [3.78, 10.62, 14.46], [0.45, 5.89, 2.96], [10.28, 5.14, 13.49], [7.61, 10.21, 8.95], [11.01, 12.14, 9.23], [10.5, 0.88, 3.18], [1.83, 4.5, 10.82], [7.35, 6.44, 3.92], [1.64, 12.46, 11.9], [2.03, 10.2, 9.53], [13.93, 2.79, 4.02], [2.87, 7.79, 11.25], [8.53, 13.52, 6.88], [11.08, 3.08, 6.26], [5.22, 2.39, 10.81], [7.74, 13.92, 10.3], [12.58, 6.44, 5.29], [14.12, 3.73, 12.77], [12.82, 14.36, 5.88], [10.99, 5.25, 2.54], [11.04, 2.33, 10.95], [2.26, 12.86, 6.45], [1.94, 0.74, 9.28], [9.56, 11.36, 0.86], [0.53, 9.09, 14.8], [8.21, 2.02, 12.69], [7.66, 2.46, 7.78], [12.93, 10.78, 6.18], [8.86, 10.64, 12.28], [8.0, 3.52, 1.5], [10.6, 14.06, 13.05], [4.92, 0.17, 7.46], [13.16, 11.01, 2.45], [2.05, 1.37, 12.84], [8.41, 7.42, 0.4], [6.71, 13.53, 13.93], [4.82, 2.98, 14.55], [11.71, 8.1, 0.31]], "Te": [[14.81, 7.8, 8.74], [13.42, 7.24, 11.94], [10.7, 10.48, 7.24], [5.63, 11.65, 8.11], [3.51, 5.72, 9.33], [5.32, 8.39, 11.47], [5.49, 5.16, 13.4], [6.86, 6.32, 7.94], [1.16, 12.2, 4.24], [7.9, 12.03, 4.77], [1.14, 6.73, 13.97], [9.11, 7.45, 10.91], [7.75, 7.95, 5.98], [3.14, 1.24, 4.24], [13.24, 1.68, 9.88], [5.08, 3.16, 4.07], [1.34, 12.79, 14.43], [13.0, 5.59, 8.94], [11.58, 8.42, 10.23], [4.9, 10.96, 12.17], [11.83, 12.49, 4.31], [0.09, 0.02, 2.03], [2.17, 9.68, 3.38], [0.8, 12.34, 8.43], [4.61, 9.94, 4.62], [5.56, 13.45, 4.26], [2.89, 0.34, 1.62], [5.87, 7.01, 0.5], [14.33, 4.82, 0.24], [1.64, 6.82, 6.9], [6.35, 10.05, 2.41], [3.79, 9.59, 7.82], [14.74, 7.77, 4.75], [3.96, 5.65, 4.62], [2.85, 6.39, 2.21]]}}, "density": {"method": "The volume that VASP's r²SCAN+rVV10 gave after the learned potential's quench.", "known_error": "It was about 4% under the measured density in 32 chalcogenide glasses and films.", "g_per_cm3": 4.78}, "thermal_conductivity": {"method": "Calculated by the harmonic theory of Allen and Feldman, in r²SCAN+rVV10 without spin, by our plane-wave PAW DFT code. That relaxed the cell's atoms again at its volume, to 0.003 eV/Å, and found its force constants by perturbation theory, at 300 eV and Γ. They were interpolated to 4×4×4 wavevectors, with the long-ranged forces of the Born charges. A mode's diffusivity sums its couplings to the others by the heat flux, and we gave that sum's delta function a Gaussian's standard deviation of 0.32 meV, which is four spacings of the lower half of the modes. The modes have Bose–Einstein statistics, and the structure is frozen at every temperature. Anharmonicity, the long free paths of sound waves, any electrons' heat and a film's interfaces are left out.", "known_error": "It usually reads low, and it failed its check on changes. For about 35 chalcogenide glasses and films at room temperature, it gave a median of about 0.75 of the measured value, and 0.6 to 1.15 for eight in ten. Most bulk selenides read about 0.7, as did Ge₂Sb₂Te₅, the best-measured film, while one laboratory's films and two Te-rich glasses mostly read high. It followed the changes among bulk Ge–Ga–Se glasses, but among like tellurides it did worse than assuming none. Other temperatures are unchecked, and many such glasses soften or crystallise below 600 K.", "at_300_k_w_per_m_k": 0.12, "along_x_y_and_z_at_300_k_w_per_m_k": [0.101, 0.132, 0.126], "by_temperature_w_per_m_k": {"100 K": 0.112, "150 K": 0.117, "200 K": 0.118, "250 K": 0.119, "300 K": 0.12, "400 K": 0.121, "500 K": 0.121, "600 K": 0.121}}, "dielectric_response": {"method": "Perturbation theory in r²SCAN+rVV10 by our DFT code, on one shifted k-point, with the ions' part from the harmonic modes at Γ. One soft mode can dominate that part in a cell.", "known_error": "These weren't checked against measurements, and defect levels in a quenched cell's gap can inflate them. In 99 chalcogenide cells the electronic constant was a median 6% above that of a method in VASP, and the static one 9%. In this cell, the program warned that the k-points may be too few for this response.", "electronic_dielectric_constant": 9.67, "static_dielectric_constant": 14.0, "mean_born_charges_e": {"Ge": 2.59, "Se": -1.13, "Te": 0.5}}, "run_times": ["r²SCAN+rVV10 relaxation, perturbation theory with a field and Allen–Feldman sums in our DFT code (100 atoms): 2,658 s on 16 vCPUs (AMD EPYC)."]}